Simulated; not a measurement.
{"formula": "Pd6GaBi", "space_group": "P4/mmm", "property": "orbital make-up of the electronic states", "method": {"name": "r²SCAN, with Löwdin's projections of the states", "program": "our DFT code", "known_error": "In our tests on 61 crystals, our DFT code and VASP agreed within 0.05 eV on a centre and 1 point on a share nine times in ten, but another choice of orbitals often changes a share by 10 to 60% of itself, and typically moves a centre by 0.1 eV, or by 0.3 for an early metal's d and 0.7 for a metal's p."}, "notes": ["Our DFT code projects the states on free atoms' orbitals, made orthogonal by Löwdin's method, and our own script averages over energy, so counts and shares are approximate.", "A shell's centre is the mean energy of the middle 80% of its filled states, over all its element's atoms, and its marks are the means around their 10% and 90% points. Its count includes its share of the bonds, so a formally empty shell has one too.", "Energies are from the Fermi level, and states are counted down to −12 eV, or −17 for Ga 4s, Ga 4p, Bi 6s and Bi 6p. A shell may have gaps between its marks, so its centre is a mean and needn't be a level. Weight in a distant band can pull a mark far out, and the centre too.", "Densities of states are of both spins, and are converged to about 5%, except beside narrow peaks and in dips. Those at the Fermi level are averaged over about 0.1 eV, so beside a steep edge they take in its tail.", "The rest of the states lies in shells that aren't named, such as most elements' outer s, or in no orbital, as between the atoms. Most metals' empty p shells aren't projected on, so their neighbours' counts and shares take in part of that weight.", "These states are calculated without spin–orbit coupling, which would split Bi 6p."], "values": {"filled_shells": {"Pd 4d": {"electrons_per_atom": 9.3, "centre_eV": -2.66, "lower_mark_eV": -4.6, "upper_mark_eV": -0.9}, "Ga 4s": {"electrons_per_atom": 1.3, "centre_eV": -6.35, "lower_mark_eV": -8.2, "upper_mark_eV": -0.7}, "Ga 4p": {"electrons_per_atom": 1.9, "centre_eV": -3.86, "lower_mark_eV": -5.7, "upper_mark_eV": -1.5}, "Bi 6s": {"electrons_per_atom": 1.7, "centre_eV": -11.18, "lower_mark_eV": -12.6, "upper_mark_eV": -2.1}, "Bi 6p": {"electrons_per_atom": 2.9, "centre_eV": -4.6, "lower_mark_eV": -6.1, "upper_mark_eV": -1.6}}, "states_at_the_fermi_level_per_eV_per_atom": 0.27, "mean_states_per_eV_per_atom_in_ranges_from_the_fermi_level": {"−1.5 to 0 eV": 1.21, "−0.3 to 0 eV": 0.71, "0 to 0.3 eV": 0.13, "0 to 1.5 eV": 0.35}, "shares_at_the_fermi_level_percent": {"Pd 4d": 83, "Bi 6p": 5, "Ga 4s": 4, "Ga 4p": 2, "the rest": 6}, "states_at_the_fermi_level_per_eV_per_atom_of_its_element": {"Pd 4d": 0.3, "Ga 4s": 0.087, "Ga 4p": 0.039, "Bi 6s": 0.004, "Bi 6p": 0.1}}, "structure": {"cell": {"a": 4.01, "c": 7.911}, "sites": [["Pd", "1a", 0, 0, 0], ["Pd", "1b", 0, 0, 0.5], ["Pd", "4i", 0, 0.5, 0.2343], ["Ga", "1c", 0.5, 0.5, 0], ["Bi", "1d", 0.5, 0.5, 0.5]], "relaxed_in": "r²SCAN", "starting_structure": "a calculated one from the Alexandria database"}, "ground_state": {"method": "r²SCAN", "program": "our DFT code", "energy_above_hull_meV_per_atom": 7, "magnetic_order": "none"}, "notes_on_the_results": {"notes": ["Within 1.5 eV of the Fermi level the density of states, per eV and atom and averaged over about 0.1 eV, is highest (2.03) at −1.40 eV. It stays above half of that from −2.38 to −0.88 eV, which reaches beyond those 1.5 eV. Within 1.5 eV of the Fermi level it is lowest (0.12) at +0.20 eV."]}, "run_times": {"this_property": ["Our DFT code, r²SCAN single point with density of states (8 atoms, 405 k-points, 2,304-point k-mesh for the density of states): 18 s on 16 vCPUs (AMD EPYC)."]}}